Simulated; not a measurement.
{"formula": "VPt6In", "space_group": "P4/mmm", "property": "plasma frequency and Fermi velocity", "method": {"name": "r²SCAN", "program": "The DFT code and BoltzTraP2 26.3.1", "known_error": "In our tests on 28 metals, its plasma frequencies missed the measured ones by 13% in the median and were mostly too high, most of all in the magnets Fe and FeSn, at 1.7 and 2.6 times the measured."}, "notes": ["BoltzTraP2 interpolated the bands from 1356 irreducible k-points. The sums over the Fermi surface are at 300 K, without spin–orbit coupling. The plasma frequency is Drude's, unscreened. All electrons are taken to have one mean free path λ, which isn't calculated. Correlations that make electrons heavier are left out.", "These are the figures of the magnetic order that is given, and can change much with that order.", "The remaining notes are on the crystal's structure and ground state.", "r²SCAN can give a metal moments that are too large, or that the real one lacks, and can choose the wrong order."], "caution": "The crystal's structure or ground state is in some doubt; see the notes after the results.", "values": {"plasma_frequency_eV": 3.39, "rms_fermi_velocity_1e5_m_per_s": 3.26, "resistivity_times_mean_free_path_1e-16_ohm_m2": 15.4, "lowest_plasma_frequency_eV": 2.43, "highest_plasma_frequency_eV": 3.78, "resistivity_times_mean_free_path_along_best_axis_1e-16_ohm_m2": 12.6, "resistivity_times_mean_free_path_along_worst_axis_1e-16_ohm_m2": 27.1}, "structure": {"cell": {"a": 3.947, "c": 7.94}, "sites": [["V", "1a", 0, 0, 0], ["Pt", "1c", 0.5, 0.5, 0], ["Pt", "1d", 0.5, 0.5, 0.5], ["Pt", "4i", 0, 0.5, 0.2372], ["In", "1b", 0, 0, 0.5]], "relaxed_in": "r²SCAN", "starting_structure": "a calculated one from the Alexandria database"}, "ground_state": {"method": "r²SCAN", "program": "dft", "energy_above_hull_meV_per_atom": 0, "magnetic_order": "antiferromagnetic", "kind_of_order_is_decided_in_this_method": false}, "notes_on_the_results": {"notes": ["The plasma frequency is 3.78 eV in the ab plane and 2.43 along c, with a root mean square of 3.39. On their own k-mesh, these sums have 0.64 states per eV and atom at the Fermi level.", "The resistivity times λ is 12.6 × 10⁻¹⁶ Ω m² in the ab plane and 27.1 along c, with a harmonic mean of 15.4.", "The remaining notes are on the crystal's structure and ground state.", "The magnetic order is undecided, since the lowest states are too close to rank with confidence."]}, "run_times": {"this_property": ["r²SCAN single point with band energies, 13 runs (16 atoms, 392 k-points, spin-polarised): from 29 s (bands at 44 k-points) to 98 s (bands at 339 k-points) on 16 vCPUs (AMD EPYC), summing to 16 min.", "BoltzTraP2, band interpolation and Boltzmann transport, 5 runs (16 atoms, 26 bands): from 5 s (44 irreducible k-points) to 25 s (1,356 irreducible k-points) on 4 vCPUs (AMD EPYC), summing to 50 s.", "Together these used 4.3 vCPU-hours."]}}